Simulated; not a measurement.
{"formula": "YMg", "space_group": "Pm-3m", "property": "electron–phonon coupling and superconductivity", "method": {"name": "Harmonic phonons and their coupling to the electrons by linear response in r²SCAN, without spin–orbit coupling, and then the isotropic Eliashberg equations, with an assumed μ* of 0.13, the conventional value (arXiv:cond-mat/9604124), which we take at the phonons' root mean square energy", "program": "dft", "known_error": "In our tests on 39 superconductors it gave 0.3 to 5.5 times the measured transition temperature, and typically 1.3 times, on 20 its λ was typically 1.5 times the value inferred from experiment, and a few metals that hardly superconduct, or don't, got transitions of up to 12 K."}, "notes": ["The mesh of phonons stands for a supercell 16 Å wide. The electrons' smearing of 0.4 eV, with which the phonons were calculated, can hide a weak charge-density wave. For the sums over the Fermi surface, the phonons and their coupling were interpolated onto a much denser mesh.", "Spin fluctuations are left out, and if they are strong here they would lower the transition, or remove it.", "A transition temperature of zero means that none was found down to 0.1 K.", "Our own script gets the gap at 0 K, which is Δ and not 2Δ, from the isotropic transition by Mitrović's fit, the coherence length from that gap, and the penetration depth from λ and the plasma energy, as means over directions for a crystal without defects."], "caution": "Some of these results are doubtful; see the notes after them.", "structure": {"cell": {"a": 3.815}, "sites": [["Y", "1a", 0, 0, 0], ["Mg", "1b", 0.5, 0.5, 0.5]], "relaxed_in": "r²SCAN", "starting_structure": "a measured one from the Crystallography Open Database"}, "values": {"electron_phonon_coupling_lambda": 0.38, "lambda_by_the_element_that_moves": {"Y": 0.23, "Mg": 0.16}, "three_lowest_branches_share_of_lambda_percent": 62, "most_strongly_coupled_share_of_the_zone_that_gives_half_of_lambda_percent": 42, "superconducting_temperature_K": 0.17, "superconducting_temperature_at_other_mu_star_K": {"0.10": 0.45, "0.16": 0}, "superconducting_temperature_anisotropic_K": 0.24, "superconducting_temperature_by_mcmillans_formula_K": 0.21, "superconducting_temperature_by_allen_and_dynes_formula_K": 0.21, "superconducting_gap_meV": 0.026, "london_penetration_depth_nm": 56, "coherence_length_nm": 2200, "sommerfeld_coefficient_with_phonon_enhancement_mJ_per_K2_per_mol_of_formula_units": 8.0, "states_of_both_spins_at_fermi_level_per_eV_per_atom": 1.23, "plasma_energy_eV": 4.2, "root_mean_square_fermi_speed_1e6_m_per_s": 0.39, "coupling_weighted_logarithmic_mean_phonon_energy_meV": 14, "coupling_weighted_root_mean_square_phonon_energy_meV": 18, "lambda_times_mean_square_phonon_energy_meV2": 120, "phonon_energy_below_which_half_of_lambda_lies_meV": 12, "highest_phonon_energy_meV": 28}, "ground_state": {"method": "r²SCAN", "program": "dft", "energy_above_hull_meV_per_atom": 0, "magnetic_order": "none"}, "notes_on_the_results": {"notes": ["The anisotropic transition temperature is from equations that let the gap vary over the Fermi surface, and follow the density of states away from the Fermi level. At a quarter of that temperature, the middle 90% of the states at the Fermi level have gaps of 0.025 to 0.046 meV, a spread of 62% of their mean. With a transition under 1 K, that spread is unsure, and isn't among the values.", "With an eighth of the points on the mesh for the Fermi surface, λ comes out 4% lower, and the transition within 0.1 K. The full mesh's density of states is within 3% of the converged one. The phonons' own mesh wasn't refined. At q = (0.5, 0, 0) and q = (0.5, 0.5, 0) in the reciprocal axes of the cell that is given, where a distortion would double the primitive cell, the phonons are merely interpolated, so an instability there could be missed."]}, "run_times": {"this_property": ["r²SCAN single point (2 atoms, 256 k-points): 5 s on 4 vCPUs (AMD EPYC).", "r²SCAN relaxation, 2 runs (2 atoms, 2 steps): 7 s (13×13×13 k-mesh) and 8 s (4,000 k-points) on 4 vCPUs (AMD EPYC).", "r²SCAN DFPT electron–phonon coupling with its ground state, Boltzmann resistivity and Eliashberg equations (2 atoms, 1,458 k-points, 54-point q-mesh, 21,296-point fine k- and q-mesh): 4.2 min on 16 vCPUs (AMD EPYC).", "Together these used 69 vCPU-minutes."]}}